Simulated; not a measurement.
{"formula": "ZnAl2O4", "space_group": "Fd-3m", "property": "refractive index and optical absorption", "method": {"name": "r²SCAN by independent particles, moved to HSE06's gap, without excitons, local fields, phonons or spin–orbit coupling", "program": "dft", "known_error": "In our tests on 54 crystals with direct gaps over 1.2 eV, it missed the refractive index measured below the gap by 3% on average, while Abbe numbers were about a quarter too high, and absorption near the edge was often only half the measured."}, "notes": ["The remaining notes are on the crystal's structure and ground state.", "The gap in r²SCAN is typically 20 to 30% too narrow, by our tests."], "values": {"refractive_index_at_long_wavelengths": 1.74, "electronic_permittivity": 3.02, "refractive_index_at_589_nm": 1.75, "abbe_number": 69, "onset_of_direct_absorption_at_1_per_μm_eV": 6.0, "onset_above_band_gap_eV": 0.01, "onset_of_direct_absorption_at_10_per_μm_eV": 6.66, "direct_absorption_at_589_nm_per_μm": 0, "efficiency_of_an_ideal_solar_cell_0.5_μm_thick_by_direct_absorption_percent": 0.0}, "measured": ["The measured refractive index is 1.805, for visible light, on a synthetic sample (assessed by Fleischer et al., U.S. Geological Survey Bulletin 1627, 1984).", "The exciton's binding lowers it too, and only some calculations include that. It can lie above a calculated one where the gap is indirect or forbidden, or where it is read from a Tauc plot, which depends on the kind of transition that is assumed.", "An index that is measured with visible or near-infrared light lies above its long-wavelength limit, and the more so the nearer the light is to the gap.", "Measured: refractive index 1.8 (gahnite, at 589 nm).", "Measured: refractive index 1.805 (spinel, at 589 nm)."], "structure": {"origin_choice": 2, "cell": {"a": 8.079}, "sites": [["Zn", "8a", 0.125, 0.125, 0.125], ["Al", "16d", 0.5, 0.5, 0.5], ["O", "32e", 0.2641, 0.2641, 0.2641]], "relaxed_in": "r²SCAN", "starting_structure": "a measured one from the Crystallography Open Database"}, "ground_state": {"method": "r²SCAN", "program": "dft", "energy_above_hull_meV_per_atom": 0, "magnetic_order": "none"}, "notes_on_the_results": {"notes": ["Every transition is moved up by 1.22 eV, which makes the least direct gap 5.99 eV, as in HSE06. That is also its band gap.", "The transition across r²SCAN's least direct gap, at Γ, is allowed: its Kane energy 2|p|²/m is 8.4 eV, as a mean over polarisations. That is summed over the 3 transitions within about 0.03 eV of the lowest.", "Up to 13 eV, the mean ε₂, smoothed, has a peak of 2.8 at 9.7 eV.", "The onsets share the error of HSE06's gap. In our tests on crystals other than halides to which it gave 4 to 6 eV, HSE06 missed 14 measured band gaps by 0.4 eV on average, nearly always too narrow, and 28 edges of absorption by as much, either way."]}, "run_times": {"this_property": ["HSE06 single point (14 atoms, 4×4×4 k-mesh): 10 s on 16 vCPUs (Intel Xeon).", "r²SCAN single point with independent-particle optics, 2 runs (14 atoms, 5×5×5 k-mesh): 4 s (1 k-point for the optics, 23 empty bands) and 36 s (34 empty bands) on 4 vCPUs (AMD EPYC).", "Together these used 5.3 vCPU-minutes."]}}